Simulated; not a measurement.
{"formula": "AgCu(NH3)4(SCN)3", "space_group": "C2/m", "property": "effective masses", "method": {"name": "r²SCAN+rVV10 without spin–orbit coupling or phonons, as the bare bands' conductivity masses, averaged over each edge's carriers at 300 K", "program": "The DFT code and BoltzTraP2 26.3.1"}, "notes": ["A carrier's mass is the harmonic mean over directions.", "The distance to the next band is the least at one k-point, among the states within 0.1 eV of the edge.", "The moments are held in their order, which a real crystal may have lost at 300 K. Another order, even of nearly the same energy, can halve or double a heavy mass.", "Values are capped at 50 mₑ. A heavier mass is only rough, and the interpolation's noise can make it far too light.", "Coordinates of k are in the reciprocal axes of the conventional cell.", "The remaining notes are on the crystal's structure and ground state.", "Without a U, the gap in r²SCAN+rVV10 of a compound with moments on an open d shell can be several times too narrow.", "r²SCAN+rVV10 can choose the wrong magnetic order, or give one to a crystal that really has none."], "caution": "Some of these results are doubtful; see the notes after them.", "values": {"electron_mass_mₑ": "over 50", "electron_masses_by_direction_mₑ": {"at 29° from the normal to the ab plane": "over 50", "along b": "over 50", "at 7° from [10−1]": "over 50"}, "electron_density_of_states_mass_mₑ": 16, "effective_density_of_conduction_states_at_300_K_per_cm3": 1.6e+21, "conduction_bottom_at": "near k = (0.22, 1, 0.19)", "distance_to_the_next_conduction_band_of_its_spin_eV": 1.58, "hole_mass_mₑ": 22, "hole_masses_by_direction_mₑ": {"along b": 17, "at 8° from the normal to the ab plane": 17, "at 8° from a": "over 50"}, "hole_density_of_states_mass_mₑ": 12, "effective_density_of_valence_states_at_300_K_per_cm3": 1e+21, "valence_top_at": "near k = (0.37, 0, 0.14)", "distance_to_the_next_valence_band_of_its_spin_eV": 0.15}, "structure": {"cell": {"a": 11.422, "b": 20.814, "c": 5.38, "beta": 108.13}, "sites": [["Ag", "4g", 0, 0.0713, 0], ["Cu", "4g", 0, 0.3347, 0], ["C", "4i", 0.2736, 0, 0.2243], ["C", "8j", 0.237, 0.1572, 0.0304], ["N", "4i", 0.3589, 0, 0.1464], ["N", "8j", 0.0773, 0.405, 0.2577], ["N", "8j", 0.084, 0.266, 0.2582], ["N", "8j", 0.1782, 0.3282, 0.7891], ["H", "8j", 0.0098, 0.4373, 0.2574], ["H", "8j", 0.0267, 0.2279, 0.251], ["H", "8j", 0.1124, 0.2824, 0.4467], ["H", "8j", 0.1177, 0.3891, 0.4441], ["H", "8j", 0.1421, 0.4296, 0.2019], ["H", "8j", 0.16, 0.2484, 0.2207], ["S", "4i", 0.1591, 0, 0.3484], ["S", "8j", 0.124, 0.1379, 0.7693]], "relaxed_in": "r²SCAN+rVV10", "starting_structure": "a measured one from the Crystallography Open Database"}, "ground_state": {"method": "r²SCAN+rVV10", "program": "dft", "energy_above_hull_meV_per_atom": 93, "magnetic_order": "antiferromagnetic", "kind_of_order_is_decided_in_this_method": false}, "notes_on_the_results": {"notes": ["Electrons, whose edge lies at a point near k = (0.22, 1, 0.19): 53 mₑ at 29° from the normal to the ab plane, 96 along b and 340 at 7° from [10−1], with a harmonic mean of 94. Their density-of-states mass, with all bands and valleys, is 16.1 mₑ. At the edge's own wavevector, the next band of its spin lies 1.75 eV higher. Among the states within 0.1 eV of the edge, that vertical distance falls to about 1.58 eV.", "Holes, whose edge lies at a point near k = (0.37, 0, 0.14): 16.9 mₑ along b, 17.3 at 8° from the normal to the ab plane and 58 at 8° from a, with a harmonic mean of 22.4. Their density-of-states mass, with all bands and valleys, is 11.9 mₑ. At the edge's own wavevector, the next band of its spin lies 0.32 eV lower. Among the states within 0.1 eV of the edge, that vertical distance falls to about 0.15 eV.", "HSE06 puts the valence top at zone-boundary point k = (0, 1, 0), so the holes' masses may differ from these.", "The gap of these bands, 1.86 eV, is well under HSE06's, 3.57, but HSE06 can overstate the gaps of such compounds, so either may be the nearer.", "The remaining notes are on the crystal's structure and ground state.", "Its volume ends 6% smaller than in the measured structure from which it began. The calculation leaves out thermal and zero-point expansion.", "The magnetic order is undecided, since the lowest states are too close to rank with confidence.", "The gap depends on the order: in r²SCAN+rVV10 and on the same k-points, another state, with a net moment of 1.0 μB per formula unit, has a gap that is 0.10 eV narrower."], "on_the_method": {"known_error": "We have no test on magnets or on crystals of molecules or on bands as narrow as its electrons' and holes', whose masses depend strongly on the functional, and whose real carriers often hop as small polarons."}}, "run_times": {"this_property": ["r²SCAN+rVV10 single point with band energies, 5 runs (54 atoms, 63 k-points, spin-polarised): from 53 s (bands at 33 k-points) to 7.2 min (bands at 320 k-points) on 16 vCPUs, summing to 18 min.", "BoltzTraP2, band interpolation and Boltzmann transport (54 atoms, 14 bands, 133 irreducible k-points): 5 s on 4 vCPUs (AMD EPYC).", "Together these used 4.9 vCPU-hours."]}}